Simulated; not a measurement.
{"material": "Fd-3m Pd₁₃Te₃(100) on Fm-3m TbAs(100)", "family": "joints between two conductors", "design": {"substrate": "TbAs", "film": "Pd13Te3", "fit": 1}, "method": "One abrupt interface between two stoichiometric slabs in vacuum, at 0 K, with the film strained to the substrate. Indices are on the axes of each space group's standard setting. Each crystal was relaxed beforehand in r²SCAN+rVV10 in VASP. The learned potential PET-MAD ranked its faces and endings, and with D3 chose the arrangement, and but for magnetic metals and some other magnets set the film's thinning and inner displacements and each slab's far face, which DFT holds as they are. r²SCAN+rVV10 in our DFT code (PAW, 480 eV, dipole correction) relaxed up to 6 Å on each side of the interface, and the same atoms of each slab alone, for up to three pairs of endings. The values are those of the pair with the highest work of separation less the cost of its two cuts, which is the potential's less what the bare slabs gain in DFT.", "check_against_measurements": {"summary": "The works were compared with published values for 30 pairs. The 6 pairs of solid elements, whose values rest on estimated surface energies, were 0.27 J/m² off (root mean square), but the 24 of a metal on a carbide, nitride or boride, mostly measured as liquid drops and then raised by 28% (the median by which the solid metals' calculated surface energies exceed their liquids' measured surface tensions), were 1.3 J/m² too high on average, and their differences hardly beat predicting none (1.15 against 1.26 J/m²). The work functions of 41 faces, nearly all of elements, were 0.31 eV off, and 0.11 eV too low on average. Works between other compounds, and the distance, are unchecked. About a fifth of the library was added after this comparison: most of its magnets, ordered alloys and semimetals, every crystal of over 24 atoms, and those with Pr, Nd or a noble gas.", "properties": {"work of separation": {"bar": "missed, with an error in a change of 1.18 J/m², against a bar of 0.45 and 1.44 for predicting no change", "least_change_taken_as_resolved": "1.45 J/m²"}, "contact potential": {"bar": "missed, with an error in a change of 0.41 eV, against a bar of 0.30 and 0.82 for predicting no change", "least_change_taken_as_resolved": "0.45 eV"}}}, "known_limit": "Where our DFT code holds a lanthanide's 4f shell in the core, it uses pslibrary's PAW files with an added f projector. That projector was set by agreement with VASP, so a repeat in VASP isn't wholly independent.", "warnings": ["The 4f electrons of Tb are held in the core, as for a trivalent atom, by pslibrary's PAW files with an added f projector that was set by agreement with VASP.", "Only those faces of Pd₁₃Te₃ that have small cells were tried, so it may have one of lower energy.", "Nothing tests how far the two crystals would react in time, or whether this interface could be grown. Other faces, endings or oxygen contents can give very different values."], "caution": "Some of these results are doubtful; see the notes after them.", "substrate": {"formula": "TbAs", "space_group": "Fm-3m", "lattice_lengths_A": [5.824, 5.824, 5.824], "face": "(100)", "cells_in_the_ending": 1, "outer_planes_before_relaxing": "TbAs, TbAs at 2.9 Å", "on_the_relaxed_bare_face": "each element's outermost atom lies at a depth of 0.0 Å for As and 0.1 Å for Tb", "bare_work_function_eV": 3.99}, "film": {"formula": "Pd13Te3", "space_group": "Fd-3m", "lattice_lengths_A": [12.745, 12.745, 12.745], "face": "(100)", "cells_in_the_ending": 1, "outer_planes_before_relaxing": "Pd₆Te, Pd at 0.3 Å, Pd₆Te₂ at 1.8 Å", "on_the_relaxed_bare_face": "each element's outermost atom lies at a depth of 0.0 Å for Te and 0.1 Å for Pd", "note": "The lattice lengths are the unstrained crystal's, and the bare levels the strained film's.", "bare_work_function_eV": 4.71}, "fit": "1 cell of Pd₁₃Te₃(100) on 5 of TbAs(100), with [01-1] along [01-3], in 84.8 Å² and 104 atoms; the film is strained by +2.2% and +2.2% in the plane and −3.8% along its normal", "values": {"work_of_separation_J_per_m2": 2.17, "shortest_distance_across_A": 2.41, "contact_potential_eV": 0.72}, "standard_errors": {}, "definitions": {"work_of_separation_J_per_m2": "The energy to part the interface into two relaxed slabs, with the film still strained.", "shortest_distance_across_A": "The shortest distance between an atom of the substrate and one of the film.", "contact_potential_eV": "The film's work function less the substrate's, on the bare faces that join."}, "search": ["the learned potential PET-MAD, with D3's dispersion, relaxed 32 placings of 3 pairs of endings, and has a work of separation of 2.18 J/m² for this one", "TbAs ends, before relaxing and in one cell of its face, in TbAs, TbAs at 2.9 Å", "Pd₁₃Te₃ ends, before relaxing and in one cell of its face, in Pd₆Te, Pd at 0.3 Å, Pd₆Te₂ at 1.8 Å", "the potential has no spin, and was given Y in place of Tb"], "other_endings": ["in the same DFT with Pd₁₃Te₃ ending in Pd₃Te, Pd₆Te at 1.6 Å, Pd at 1.8 Å (the cut goes through a plane of Pd₆Te₂, and leaves it partly filled, with Pd₃Te), which ranks 0.28 J/m² behind: contact potential +0.74 eV and work of separation 1.84 J/m², with a bare work function of 4.73 eV for Pd₁₃Te₃ and Pd–As nearest across (its joined cell's furthest atom, of Pd, moved 1.85 Å; less sure, for a rearranged joined cell)", "in the same DFT with Pd₁₃Te₃ ending in Pd₃Te, Pd₆Te at 1.7 Å, Pd at 1.9 Å (the cut goes through a plane of Pd₆Te₂, and leaves it partly filled, with Pd₃Te), which ranks 0.41 J/m² behind: contact potential +0.76 eV and work of separation 1.75 J/m², with a bare work function of 4.75 eV for Pd₁₃Te₃ and Pd–As nearest across (its joined cell's furthest atom, of Te, moved 1.96 Å; less sure, for a rearranged joined cell and a rearranged bare slab)"], "bonding": "shortest distance across 2.41 Å (Pd–As, the film's atom first); contacts within 1.17 times their covalent radii and 0.7 Å of both atoms' shortest: Pd–As 11.8 per nm² at 2.41–2.80 Å, Pd–Tb 13.0 per nm² at 2.75–3.21 Å, Te–Tb 1.2 per nm² at 3.17 Å", "structure": {"cell_A": [[4.118, 8.236, 0.0], [-8.236, 4.118, 0.0], [0.0, 0.0, 35.84]], "symbols": "Tb As Tb As Tb As Tb As Tb As Tb As Tb As Tb As Tb As Tb As Tb As Tb As Tb As Tb As Tb As Tb As Tb As Tb As Tb As Tb As Pd Pd Pd Pd Te Te Pd Pd Pd Pd Pd Pd Pd Pd Te Pd Pd Pd Pd Pd Te Te Pd Pd Pd Pd Pd Pd Pd Pd Te Pd Pd Pd Pd Pd Te Te Pd Pd Pd Pd Pd Pd Pd Pd Te Pd Pd Pd Pd Pd Te Te Pd Pd Pd Pd Pd Pd Pd Pd Te Pd", "substrate_atoms": 40, "positions_from_the_learned_potential_A": [[-2.06, 6.18, 7.25], [-4.12, 4.12, 7.11], [-4.12, 4.12, 10.04], [-2.06, 6.18, 10.07], [-2.05, 6.17, 12.99], [-4.11, 8.22, 12.94], [-4.3, 4.09, 15.95], [-2.07, 6.17, 16.02], [-2.06, 10.3, 7.25], [-4.12, 8.24, 7.11], [-4.12, 8.24, 10.04], [-2.06, 10.3, 10.07], [-2.06, 10.3, 12.94], [4.11, 8.23, 12.93], [-4.23, 8.27, 15.79], [-2.07, 10.18, 15.77], [-6.18, 6.18, 7.25], [-0.0, 0.0, 7.11], [-0.0, 0.0, 10.04], [-6.18, 6.18, 10.07], [-6.18, 6.16, 12.93], [0.0, 4.13, 12.93], [-0.01, 0.02, 15.82], [-6.19, 6.16, 15.72], [2.06, 6.18, 7.25], [-0.0, 4.12, 7.11], [-0.0, 4.12, 10.04], [2.06, 6.18, 10.07], [2.07, 6.18, 12.96], [0.0, 8.24, 12.92], [0.08, 4.04, 15.79], [2.02, 6.18, 15.88], [-2.06, 2.06, 7.25], [-0.0, 8.24, 7.11], [-0.0, 8.24, 10.04], [-2.06, 2.06, 10.07], [-2.05, 2.09, 12.96], [-4.11, 4.13, 12.99], [0.19, 8.35, 15.74], [-2.06, 2.19, 15.87], [-3.14, 9.11, 28.72], [-4.85, 5.7, 28.73], [-5.93, 8.38, 28.57], [-2.05, 6.44, 28.56], [-3.9, 2.23, 28.68], [0.03, 0.25, 28.68], [-0.9, 3.3, 28.56], [1.15, 7.35, 28.56], [-1.94, 1.22, 27.23], [-6.05, 3.29, 27.32], [-0.93, 8.6, 27.2], [-7.05, 6.21, 27.19], [-3.11, 4.25, 27.18], [-4.87, 10.56, 27.19], [0.12, 5.33, 27.49], [-4.0, 7.4, 26.88], [-1.66, 6.24, 25.81], [1.91, 4.45, 25.82], [1.14, 7.38, 25.64], [-0.89, 3.31, 25.65], [-5.04, 5.31, 25.67], [-2.94, 9.5, 25.68], [-0.01, 0.27, 25.52], [-3.86, 2.19, 25.52], [-6.05, 3.29, 24.28], [-3.99, 7.4, 24.13], [-4.98, 10.34, 24.14], [-3.01, 4.46, 24.14], [-6.93, 6.42, 24.14], [-1.05, 8.39, 24.13], [-1.93, 1.23, 24.14], [0.13, 5.34, 23.97], [-0.98, 3.12, 22.74], [1.23, 7.57, 22.73], [-3.97, 2.24, 22.65], [0.1, 0.21, 22.65], [2.15, 4.33, 22.65], [-1.96, 6.38, 22.67], [-2.95, 9.73, 22.47], [-5.14, 4.98, 22.41], [-4.07, 7.29, 21.31], [0.04, 5.58, 21.09], [-6.88, 6.45, 21.01], [-0.98, 8.34, 21.09], [2.89, 6.28, 21.03], [-2.78, 4.32, 21.1], [-5.71, 2.99, 20.82], [-1.94, 1.28, 20.96], [-7.9, 4.14, 19.91], [0.03, 10.21, 19.02], [-4.67, 4.78, 19.18], [-3.2, 9.43, 19.64], [1.07, 7.67, 19.55], [-0.73, 3.27, 19.77], [-2.12, 6.42, 19.46], [1.56, 4.48, 19.09], [-0.06, 6.21, 17.72], [-1.51, 1.27, 18.12], [-2.15, 4.23, 17.79], [3.07, 6.61, 18.11], [-1.91, 8.32, 17.55], [-6.96, 5.94, 18.05], [-4.48, 7.31, 18.7], [-2.36, 11.36, 17.87]], "relaxed_positions_A": [[-2.06, 6.18, 7.25], [-4.12, 4.12, 7.11], [-4.12, 4.12, 10.04], [-2.06, 6.18, 10.07], [-2.06, 6.18, 12.99], [-4.11, 8.22, 12.96], [-4.28, 4.11, 15.97], [-2.05, 6.19, 16.06], [-2.06, 10.3, 7.25], [-4.12, 8.24, 7.11], [-4.12, 8.24, 10.04], [-2.06, 10.3, 10.07], [-2.06, 10.3, 12.95], [4.11, 8.24, 12.93], [-4.21, 8.26, 15.84], [-2.07, 10.2, 15.79], [-6.18, 6.18, 7.25], [-0.0, 0.0, 7.11], [-0.0, 0.0, 10.04], [-6.18, 6.18, 10.07], [-6.17, 6.16, 12.93], [0.01, 4.14, 12.93], [-0.01, 0.03, 15.83], [-6.21, 6.18, 15.76], [2.06, 6.18, 7.25], [-0.0, 4.12, 7.11], [-0.0, 4.12, 10.04], [2.06, 6.18, 10.07], [2.07, 6.19, 12.95], [0.01, 8.25, 12.93], [0.08, 4.06, 15.78], [2.04, 6.18, 15.88], [-2.06, 2.06, 7.25], [-0.0, 8.24, 7.11], [-0.0, 8.24, 10.04], [-2.06, 2.06, 10.07], [-2.05, 2.09, 12.95], [-4.11, 4.13, 13.0], [0.16, 8.33, 15.77], [-2.06, 2.18, 15.87], [-3.15, 9.11, 28.75], [-4.86, 5.7, 28.76], [-5.95, 8.38, 28.6], [-2.07, 6.44, 28.59], [-3.91, 2.23, 28.71], [0.01, 0.25, 28.71], [-0.91, 3.3, 28.59], [1.14, 7.36, 28.59], [-1.96, 1.22, 27.26], [-6.07, 3.29, 27.35], [-0.94, 8.6, 27.23], [-7.06, 6.22, 27.22], [-3.12, 4.26, 27.21], [-4.88, 10.56, 27.22], [0.1, 5.33, 27.52], [-4.01, 7.41, 26.91], [-1.67, 6.25, 25.84], [1.89, 4.46, 25.85], [1.12, 7.38, 25.67], [-0.91, 3.31, 25.68], [-5.06, 5.31, 25.7], [-2.95, 9.5, 25.71], [-0.03, 0.27, 25.55], [-3.87, 2.19, 25.55], [-6.07, 3.29, 24.31], [-4.01, 7.41, 24.16], [-4.99, 10.35, 24.17], [-3.03, 4.47, 24.17], [-6.95, 6.42, 24.16], [-1.07, 8.39, 24.16], [-1.95, 1.23, 24.17], [0.11, 5.35, 24.0], [-1.0, 3.12, 22.77], [1.22, 7.57, 22.76], [-4.0, 2.24, 22.66], [0.08, 0.24, 22.68], [2.12, 4.32, 22.68], [-1.94, 6.37, 22.71], [-2.96, 9.74, 22.46], [-5.16, 4.99, 22.44], [-4.04, 7.3, 21.38], [0.01, 5.58, 21.08], [-6.84, 6.46, 20.97], [-1.0, 8.32, 21.09], [2.84, 6.26, 21.04], [-2.81, 4.34, 21.16], [-5.75, 3.02, 20.83], [-1.97, 1.31, 20.98], [-7.97, 4.13, 19.96], [-0.05, 10.14, 18.99], [-4.57, 4.68, 19.12], [-3.26, 9.42, 19.65], [1.08, 7.7, 19.57], [-0.74, 3.27, 19.82], [-2.14, 6.39, 19.47], [1.54, 4.46, 19.07], [-0.05, 6.22, 17.75], [-1.56, 1.32, 18.12], [-2.06, 4.2, 17.75], [3.04, 6.6, 18.13], [-1.9, 8.34, 17.6], [-6.96, 5.88, 18.1], [-4.53, 7.23, 18.82], [-2.39, 11.34, 17.89]], "largest_force_eV_per_A": 0.029}, "notes_on_the_results": {"warnings": ["TbAs has few states at its Fermi level, which its faces, strain or doping can therefore move, and it's calculated without spin–orbit coupling.", "The joined cell has rearranged, moving an atom of Pd in Pd₁₃Te₃ by 1.2 Å, and another search could end elsewhere."]}, "run_times": ["structure search with the learned potential PET-MAD and D3 (104 atoms): 388 s on 16 vCPUs (AMD EPYC).", "r²SCAN+rVV10 relaxation of a slab in our DFT code, 7 runs (40 to 104 atoms): 33 to 459 s each on 16 vCPUs (AMD EPYC, Intel Xeon).", "r²SCAN+rVV10 single point of a slab in our DFT code, 3 runs (104 atoms): 326 to 488 s each on 60 vCPUs (Intel Xeon).", "r²SCAN+rVV10 single point of a slab in our DFT code, 4 runs (40 to 64 atoms): 51 to 390 s each on 16 vCPUs (AMD EPYC, Intel Xeon)."]}